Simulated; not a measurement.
{"formula": "CaSnGe2O6", "space_group": "C2/c", "property": "relaxed structure and formation energy", "method": {"name": "r²SCAN", "program": "dft", "known_error": "On oxides and halides in our tests, it missed measured formation enthalpies by 0.07 eV per atom and volumes by 1% on average. Its competing phases and elements may have used any of our builds. Put on one zero, their energies agreed within 0.13 meV per atom in nine of ten, but about one magnetic run in fifty ended in another state."}, "notes": ["The values with spin–orbit coupling rest on a further run, with no atom moved. All the others leave it out.", "The hull is built from a list of measured and predicted phases of these elements, in the same method. Most of those were relaxed by a learned potential and then loosely by DFT, which in a few left the potential's cell as it was.", "A label such as O1 counts that element's sites, in the structure's order.", "Our list of phases has no other structure of this formula, so none was compared.", "The relaxed crystal is itself among the listed phases, one from the Materials Project.", "The gap in r²SCAN is typically 20 to 30% too narrow, by our tests."], "structure": {"cell": {"a": 10.773, "b": 9.834, "c": 5.552, "beta": 103.75}, "sites": [["Ca", "4e", 0, 0.167, 0.25], ["Sn", "4e", 0, 0.6148, 0.25], ["Ge", "8f", 0.2143, 0.1056, 0.77], ["O", "8f", 0.1051, 0.2292, 0.6371], ["O", "8f", 0.134, 0.3319, 0.1375], ["O", "8f", 0.1627, -0.0155, 0.5122]], "relaxed_in": "r²SCAN", "before_relaxation": {"source": "a calculated one from the Alexandria database", "space_group": "C2/c", "cell": {"a": 11.224, "b": 9.848, "c": 5.796, "beta": 106.85}, "sites": [["Ca", "4e", 0, 0.1819, 0.25], ["Sn", "4e", 0, 0.6146, 0.25], ["Ge", "8f", 0.2153, 0.1019, 0.7479], ["O", "8f", 0.1044, 0.2298, 0.6423], ["O", "8f", 0.1333, 0.3403, 0.1478], ["O", "8f", 0.1653, 0.0051, 0.459]]}}, "values": {"formation_energy_eV_per_atom": -2.01, "energy_above_hull_meV_per_atom": 105, "cohesive_energy_eV_per_atom": 5.02, "band_gap_eV": 1.97, "gap_is_direct": false, "least_direct_gap_eV": 2.1, "density_g_per_cm3": 4.65, "volume_Å3_per_atom": 14.28, "magnetic_order": "none", "formation_energy_with_spin_orbit_eV_per_atom": -2.007, "band_gap_with_spin_orbit_eV": 1.96, "least_direct_gap_with_spin_orbit_eV": 2.1, "dimensions_of_bonding": 3, "is_polar": false, "nearest_neighbours_Å": {"Ge–O": 1.71, "Sn–O": 2.09, "Ca–O": 2.26}, "neighbours": {"Ca": "8 O (4 at 2.26 to 2.35 and 4 at 2.68 to 2.85 Å)", "Sn": "4 O (2 at 2.09 and 2 at 2.35 Å, the nearest two 86° apart) [SnO₄, all to one side, with angles of 80, 82, 86 and 154°]", "Ge": "4 O at 1.71 to 1.84 Å [GeO₄ tetrahedron, angles 94 to 124°]", "O1": "1 Ge at 1.73 Å, 1 Sn at 2.09 Å and 1 Ca at 2.26 Å", "O2": "1 Ge at 1.71 Å, 1 Sn at 2.35 Å and 1 Ca at 2.35 Å", "O3": "2 Ge at 1.81 and 1.84 Å (144° apart) and 2 Ca at 2.68 and 2.85 Å"}, "shortest_distances_of_other_pairs_Å": {"Ca–Ge": 3.3, "Ge–Ge": 3.47, "Ca–Sn": 3.51, "Sn–Ge": 3.56, "Sn–Sn": 3.58}, "lowest_mixture_of_other_formulas": [{"formula": "CaGe2O5", "space_group": "Pbam", "share_of_atoms": 0.4, "formation_energy_eV_per_atom": -2.285, "structure_is_from": "the Materials Project"}, {"formula": "CaSnGeO5", "space_group": "C2/c", "share_of_atoms": 0.4, "formation_energy_eV_per_atom": -2.302, "structure_is_from": "Alexandria"}, {"formula": "SnO2", "space_group": "P4_2/mnm", "share_of_atoms": 0.15, "formation_energy_eV_per_atom": -1.869, "structure_is_from": "the Materials Project"}, {"formula": "Ge", "share_of_atoms": 0.05}], "energy_above_that_mixture_meV_per_atom": 105}, "notes_on_the_results": {"notes": ["DFT reaches this structure both by itself and after a learned potential has taken the relaxation's first steps. No distortion of lower symmetry was looked for, except any that an order of spins or orbitals brings, so the crystal may be unstable against one.", "Through its 8 O, Ca shares edges with 2 Ca, 2 Sn and 4 Ge, and corners with 4 Ge. Through its 4 O, Sn shares edges with 2 Ca, and corners with 4 Ge. Through its 4 O, Ge shares edges with 2 Ca, and corners with 2 Ca, 2 Sn and 2 Ge (Ge–O–Ge 144°).", "The formation energy is relative to fcc Ca, grey Sn, diamond Ge and O₂ molecules.", "The CaGe₂O₅ in the mixture lies 2 meV per atom below a measured form, which is in space group P-1 (COD 8103645).", "No moments survive from a start with parallel spins.", "The band gap is indirect, from Γ to a point near k = (0.57, 0, 0.01). The least direct gap lies at a point near k = (0.36, 0, 0.01). Here k is in the reciprocal axes of the conventional cell."]}, "run_times": {"relaxation_and_ground_state": ["The learned potential PET-MAD, first guess at the structure, which DFT may not use (20 atoms): 18 s on 4 vCPUs (AMD EPYC).", "r²SCAN single point, 3 runs (20 atoms): from 10 s (24 k-points) to 21 s (40 k-points, spin-polarised) on 4 vCPUs (AMD EPYC), summing to 49 s.", "r²SCAN single point (20 atoms, 144 k-points): 9 s on 16 vCPUs (AMD EPYC).", "r²SCAN relaxation, 2 runs (20 atoms): 9 s (40 k-points, 8 steps) and 13 s (24 k-points, 10 steps) on 16 vCPUs (AMD EPYC).", "r²SCAN single point with band energies, 3 runs (20 atoms, 36 k-points): from 7 s (bands at 34 k-points) to 14 s (bands at 48 k-points) on 16 vCPUs (AMD EPYC), summing to 34 s.", "r²SCAN+SOC single point with band energies (20 atoms, 24 k-points, bands at 13 k-points): 13 s on 16 vCPUs (AMD EPYC).", "Together these used 25 vCPU-minutes."]}}